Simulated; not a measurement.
{"formula": "Zr5Al2C3", "space_group": "R-3m", "property": "Bader charges", "method": {"name": "r²SCAN, with Bader's analysis of the density", "program": "our DFT code", "known_error": "In our tests on over 100 crystals, our DFT code's and VASP's mean charges of an element differed by 0.01 e in the median, and by about 0.3 e at most, in perchlorates, where our DFT code's match a calculation with all the electrons."}, "notes": ["Sites are numbered by element in the order of the structure's list, and are given only where an element's atoms differ by 0.05 e or more.", "A Bader charge is not an oxidation state: in a salt it's usually smaller, and in an alloy it also counts how the atoms share the space.", "Our own script averages the atoms' charges, and gives any maximum of the density on a bond between two like atoms of a non-metal or metalloid to those atoms.", "Electrons between the atoms, as in an electride, count as an atom's unless the density has a maximum there."], "values": {"mean_charges_e": {"Zr": 1.67, "Al": -0.95, "C": -2.14}, "charges_of_unlike_sites_e": {"Zr1": 1.92, "Zr2": 1.58, "Zr3": 1.63, "C1": -2.19, "C2": -2.12}, "mean_basin_volumes_Å3": {"Zr": 13.9, "Al": 26.3, "C": 14.6}}, "structure": {"cell": {"a": 3.329, "c": 51.759}, "sites": [["Zr", "3a", 0, 0, 0], ["Zr", "6c", 0, 0, 0.1911], ["Zr", "6c", 0, 0, 0.2831], ["Al", "6c", 0, 0, 0.0964], ["C", "3b", 0, 0, 0.5], ["C", "6c", 0, 0, 0.3607]], "relaxed_in": "r²SCAN", "starting_structure": "a calculated one, made by putting other elements into a structure from the Materials Project or the Crystallography Open Database and relaxing it with the learned potential PET-OMat"}, "ground_state": {"method": "r²SCAN", "program": "our DFT code", "energy_above_hull_meV_per_atom": 30, "magnetic_order": "none"}, "run_times": {"this_property": ["Our DFT code, r²SCAN single point with Bader charges (10 atoms, 625 k-points): 21 s on 4 vCPUs (AMD EPYC)."]}}